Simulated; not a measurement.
{"formula": "Ag2AuF", "space_group": "R3m", "property": "orbital make-up of the electronic states", "method": {"name": "r²SCAN, with Löwdin's projections of the states", "program": "our DFT code", "known_error": "In our tests on 61 crystals, our DFT code and VASP agreed within 0.05 eV on a centre and 1 point on a share nine times in ten, but another choice of orbitals often changes a share by 10 to 60% of itself, and typically moves a centre by 0.1 eV, or by 0.3 for an early metal's d and 0.7 for a metal's p."}, "notes": ["Our DFT code projects the states on free atoms' orbitals, made orthogonal by Löwdin's method, and our own script averages over energy, so counts and shares are approximate.", "A shell's centre is the mean energy of the middle 80% of its filled states, over all its element's atoms, and its marks are the means around their 10% and 90% points. Its count includes its share of the bonds, so a formally empty shell has one too.", "What a shell has below the lowest energy that is counted, as in the 2s bands of N, O and F, is left out, so its count can be short.", "Energies are from the Fermi level, and states are counted down to −12 eV. A shell may have gaps between its marks, so its centre is a mean and needn't be a level. Weight in a distant band can pull a mark far out, and the centre too.", "Densities of states are of both spins, and are converged to about 5%, except beside narrow peaks and in dips. Those at the Fermi level are averaged over about 0.1 eV, so beside a steep edge they take in its tail.", "These states are calculated without spin–orbit coupling, which would split Au 5d."], "caution": "Some of these results are doubtful; see the notes after them.", "structure": {"cell": {"a": 2.963, "c": 24.382}, "sites": [["Ag", "3a", 0, 0, 0], ["Ag", "3a", 0, 0, 0.1885], ["Au", "3a", 0, 0, 0.4275], ["F", "3a", 0, 0, 0.5947]], "relaxed_in": "r²SCAN", "starting_structure": "a calculated one from the Alexandria database"}, "values": {"filled_shells": {"Ag 4d": {"electrons_per_atom": 9.9, "centre_eV": -3.98, "lower_mark_eV": -5.8, "upper_mark_eV": -2.6}, "Au 5d": {"electrons_per_atom": 9.8, "centre_eV": -4.19, "lower_mark_eV": -5.9, "upper_mark_eV": -2.4}, "F 2p": {"electrons_per_atom": 5.7, "centre_eV": -5.09, "lower_mark_eV": -6.7, "upper_mark_eV": -2.6}}, "states_at_the_fermi_level_per_eV_per_atom": 0.15, "mean_states_per_eV_per_atom_in_ranges_from_the_fermi_level": {"−1.5 to 0 eV": 0.15, "−0.3 to 0 eV": 0.15, "0 to 0.3 eV": 0.16, "0 to 1.5 eV": 0.16}, "shares_at_the_fermi_level_percent": {"Au 5d": 13, "Ag 4d": 11, "F 2p": 7, "the rest": 69}, "states_at_the_fermi_level_per_eV_per_atom_of_its_element": {"Ag 4d": 0.033, "Au 5d": 0.081, "F 2p": 0.046}}, "ground_state": {"method": "r²SCAN", "program": "our DFT code", "energy_above_hull_meV_per_atom": 0, "magnetic_order": "none"}, "notes_on_the_results": {"notes": ["Within 1.5 eV of the Fermi level the density of states, per eV and atom and averaged over about 0.1 eV, is highest (0.17) at +0.50 eV. Within 1.5 eV of the Fermi level it is lowest (0.14) at the lower end of that range.", "The rest of the states lies in shells that aren't named, such as most elements' outer s, or in no orbital, as between the atoms. At the Fermi level it is so large that the named shells are a poor description. Most metals' empty p shells aren't projected on, so their neighbours' counts and shares take in part of that weight."]}, "run_times": {"this_property": ["Our DFT code, r²SCAN single point with density of states (4 atoms, 14×14×14 k-mesh, 26×26×26 k-mesh for the density of states): 34 s on 16 vCPUs (AMD EPYC)."]}}